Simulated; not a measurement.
{"formula": "Ba3CrSn2O9", "space_group": "C2/m", "property": "lattice thermal conductivity", "of": {"temperature_K": 300}, "method": {"name": "the phonons' Boltzmann equation with three-phonon, four-phonon and isotope scattering but none by spins, and wave-like tunnelling between branches, on forces from r²SCAN+U", "program": "The DFT code, phono3py 4.13 and FourPhonon 1.3, with our own scripts for the force constants", "known_error": "Our test against measurement left out runs that failed such a check."}, "notes": ["The crystal is taken as perfectly ordered, and any mixing of its elements on one kind of site, as in a solid solution, would usually lower the conductivity, and greatly if their masses differ widely.", "The forces are those of the antiferromagnetic state that was calculated, at 0 K. Heat that the spins carry is left out, and so is their scattering of phonons. That scattering would lower the lattice's part, above all where the spins are disordered. In our test at 300 K, MnF₂, MnO and MnTe, and NiO and Fe₂O₃ with a U, came out at 0.7 to 1.4 times their measured conductivities, but Cr₂O₃ at 3.4 times.", "An element's sites are numbered in the order in which the structure lists them.", "Wavevectors q are in the reciprocal axes of the conventional cell.", "The values leave out spin–orbit coupling.", "The remaining notes are on the crystal's structure and ground state.", "r²SCAN+U can choose the wrong magnetic order, or give one to a crystal that really has none.", "With a U, an order of the d orbitals can distort a crystal far more than it really does."], "caution": "Some of these results are doubtful; see the notes after them.", "values": {"conductivity_W_per_m_K": null}, "structure": {"cell": {"a": 9.989, "b": 5.724, "c": 7.039, "beta": 90.59}, "sites": [["Ba", "2a", 0, 0, 0], ["Ba", "4i", 0.3322, 0, 0.6633], ["Cr", "2c", 0, 0, 0.5], ["Sn", "4i", 0.3335, 0, 0.1722], ["O", "2b", 0, 0.5, 0], ["O", "4e", 0.25, 0.25, 0], ["O", "4i", 0.1665, 0, 0.3399], ["O", "8j", 0.0775, 0.2393, 0.6597]], "relaxed_in": "r²SCAN+U (U = 1 eV on Cr)", "starting_structure": "a calculated one, made by putting other elements into a structure from the Materials Project or the Crystallography Open Database and relaxing it with the learned potential PET-OMat"}, "ground_state": {"method": "r²SCAN+U", "program": "dft", "energy_above_hull_meV_per_atom": 55, "magnetic_order": "antiferromagnetic"}, "notes_on_the_results": {"notes": ["Those differ slightly, which adds to the error of any difference between the runs, and can by itself fail a check.", "The conductivity isn't settled, since the fitted force constants miss the cubic forces by 27.1%, where the limit is 25%. That is a failure of the fit, which in a magnet or a metal can come of the electrons changing their state as the atoms move.", "The solution itself came to 5.85 W/(m K), as a mean over directions. That and the figures below may be far off, and count as no values. The force constants were fitted to the forces in 48 randomly displaced supercells, with Born charges found by perturbation theory with PBEsol+U, on the crystal as relaxed in that, with a U of 2.8 eV on Cr.", "By direction, the solution came to 5.75 W/(m K) along a, 5.87 along b and 5.92 along c, and its principal values are 5.63, 5.87 and 6.04. The lowest lies 32° from a.", "The heat capacity is 2.56 MJ/(m³ K). In displacements as large as classical thermal motion's, the cubic forces are 16% of the harmonic ones. The strongest bonds set that figure, which says little of a loosely held atom. Over all the modes, most of which carry little heat, the phonons' widths are on average 2.4% of their frequencies. Four-phonon collisions make 4% of the scattering of those that carry the heat.", "Half of the heat is carried by phonons below 67 cm⁻¹, and nine tenths below 228, in a spectrum that reaches 759. Half is carried by free paths of over 36 nm, in modes that hold 0.64% of the heat capacity. Half is carried by phonons that are faster than 3.2 km/s, and half by those that live longer than 11 ps. These medians follow whichever modes still carry the heat, so more scattering can raise them.", "By frequency, in steps of 50 cm⁻¹ from zero, the shares of the heat are 31, 37, 6, 12, 6 and 3%, with 4% above 300. By branch, counted from the lowest at each wavevector, the first 6 carry 17, 24, 26, 2, 1 and 1%, and the other 39 together 29%.", "These are the 8 modes with the largest shares of the heat on this mesh of 490 wavevectors, each with its number of equivalent wavevectors, its frequency, speed and lifetime, and their joint share: branch 3 at q = (0, 0, 1/7), ×2, 45 cm⁻¹, 6.4 km/s, 44 ps, 4.7%; branch 3 at q = (1/5, 0, 0), ×2, 42 cm⁻¹, 6.2 km/s, 37 ps, 3.7%; branch 3 at q = (0, 1/7, 0), ×2, 54 cm⁻¹, 6.2 km/s, 24 ps, 3.2%; branch 3 at q = (1/5, 1/7, 0), ×4, 67 cm⁻¹, 5.8 km/s, 14 ps, 2.5%; branch 2 at q = (0, 1/7, 0), ×2, 32 cm⁻¹, 3.8 km/s, 46 ps, 2.3%; branch 3 at q = (0, 1/7, 1/7), ×4, 68 cm⁻¹, 5.7 km/s, 13 ps, 2.1%; branch 2 at q = (0, 1/7, 1/7), ×4, 41 cm⁻¹, 3.6 km/s, 30 ps, 2.0%; branch 3 at q = (1/5, 1/7, −1/7), ×4, 78 cm⁻¹, 5.3 km/s, 14 ps, 1.8%. The modes nearest Γ also stand for the longer waves that the mesh misses, so their shares, and those of the lowest frequencies, depend on the mesh.", "It would be 4% higher without four-phonon scattering, 1% higher with one isotope of each element, and the same by relaxation times. Tunnelling between modes gives 10% of it, or 0.58 W/(m K), which is left out of the shares of the heat above. Our own correction for the longest sound waves, which phono3py's mesh samples poorly, gives 14% of the conductivity. In grains of 100 nm, whose walls scatter every phonon, it is 4.11 W/(m K), or 70% as much. That includes 0.58 W/(m K) of tunnelling, which was calculated again with the walls' scattering added to the modes' widths. Of the heat in those grains, tunnelling aside, half is carried below 90 cm⁻¹ and nine tenths below 254, and the lowest three branches carry 53%. With tunnelling, the conductivity within such a grain is 4.07 W/(m K) along a, 4.23 along b and 4.04 along c. Tunnelling isn't calculated again for the mean values without four-phonon scattering and with one isotope of each element, but is held at 0.58 W/(m K).", "By the fitted force constants, the lowest optical mode at Γ is 104 cm⁻¹, moving the atoms mostly along c, with 93% of its kinetic energy on Ba (77% on Ba1 and 16% on Ba2); and the lowest mode of the waves that double the cell, at q = (0, 0, 1/2), is 70 cm⁻¹, moving the atoms mostly along a, with 66% of its kinetic energy on Ba (42% on Ba1 and 23% on Ba2), 24% on Sn and 11% on O. A mode can be low because its atoms are heavy, so these shares needn't show which atom is held most loosely.", "A separate calculation of its harmonic spectrum, by frozen waves, found no imaginary mode at its own wavevectors.", "The remaining notes are on the crystal's structure and ground state.", "The crystal's relaxation began in space group P-3m1 with 15 atoms in the primitive cell, and didn't keep that symmetry.", "In our tests on oxides of tetravalent or pentavalent Cr, so narrow a gap in r²SCAN with a U was typically a quarter of HSE06's. So it may be several times too narrow, though the only one that we could set against measurement was too wide."]}, "run_times": {"this_property": ["Drawing of randomly displaced supercells: 2 s on 4 vCPUs (AMD EPYC).", "r²SCAN+U single point, 50 runs (spin-polarised): from 63 s (120 atoms, 4 k-points) to 12 min (150 atoms, 6 k-points) on 16 vCPUs, summing to 3.9 h.", "r²SCAN+U single point, with its SCF unconverged, 2 runs (150 atoms, 4 k-points, spin-polarised): 25 to 27 min each on 16 vCPUs (AMD EPYC).", "r²SCAN+U single point, 2 runs (150 atoms, 4 k-points, spin-polarised): 30 to 50 min each on 32 vCPUs (AMD EPYC).", "PBEsol+U single point, 2 runs (30 atoms, 24 k-points, spin-polarised): 17 to 29 s each on 4 vCPUs (AMD EPYC).", "PBEsol+U single point, 2 runs (30 atoms, spin-polarised): 21 s (96 k-points) and 28 s (128 k-points) on 16 vCPUs (AMD EPYC).", "PBEsol+U search for the lowest filling of the orbitals (30 atoms, 8 k-points, spin-polarised, light settings): 1.8 min on 4 vCPUs (AMD EPYC).", "PBEsol+U relaxation (30 atoms, 48 k-points, spin-polarised, 6 steps): 28 s on 16 vCPUs (AMD EPYC).", "PBEsol+U single point with band energies, 2 runs (30 atoms, 96 k-points, spin-polarised): 21 s (bands at 21 k-points) and 61 s (bands at 119 k-points) on 16 vCPUs (AMD EPYC).", "PBEsol+U DFPT permittivity and Born charges with their ground state (30 atoms, 96 k-points, further k-points of its own for the field's response, spin-polarised): 5.8 min on 16 vCPUs (AMD EPYC).", "phono3py and FourPhonon, phonon Boltzmann transport with three-phonon scattering and randomly sampled four-phonon processes, after a fit of force constants to given forces (15 atoms, 490 three-phonon q-points): 5.4 min on 16 vCPUs (AMD EPYC).", "Together these used 123 vCPU-hours."]}}